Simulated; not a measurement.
{"property": "capture of carriers at a defect's level", "host": "α-Al₂O₃", "formula": "Al2O3", "space_group": "R-3c", "defect": "a vacancy of O next to a vacancy of O", "symbol": "v_O–v_O", "level": "(+2/+1)", "series": ["Capture at the levels of v_O–v_O in α-Al₂O₃", "Capture at the (+2/+1) level of v_O in α-Al₂O₃, alone and with a neighbouring defect"], "method": "Every value is calculated by DFT, and not measured, in our plane-wave PAW DFT code. Each is under its method's name: the screened hybrid HSE06; DD-r²SCAN, which is r²SCAN with a share of 1/ε∞ = 0.322 of unscreened exact exchange; the middle-range hybrid HISS; or plain r²SCAN, whose gap is too narrow. The cell has 190 sites, on r²SCAN's lattice, with one mean-value k-point and smooth cutoffs centred on 510 eV (HSE06 and HISS) and 540 eV (DD-r²SCAN and r²SCAN). Each charge's start came from a search of many sites, shapes and spins in r²SCAN and HSE06, on an earlier build. HSE06 relaxed those starts. To find two states that a downhill path joins, one charge's structure is then given the other charge and relaxed. Each method relaxed both states at those spins, and followed each along the line through the minima, with closed shells kept unpolarised. Lower electronic states were searched for at both minima's structures, and not at the other points. The points take a looser SCF tolerance than the default, which moved a test's energy by under 0.2 meV. Where the carrier leaves its orbital on the defect, the difference of the two curves is extended as a straight line. Levels have Kumagai and Oba's correction (Phys. Rev. B 89, 195205), and count from that method's own band edges. The ions beyond the cell are added, as a second vibration that a point charge displaces, to the relaxation energies, Huang–Rhys factors, light, barriers and cross-sections. Cross-sections follow Alkauskas, Yan and Van de Walle (Phys. Rev. B 90, 075202), on each method's anharmonic curves. All take HSE06's electron–phonon coupling with the bands within 26 meV of the edge, uncorrected for the cell's charge, and a point charge's Sommerfeld factor at HSE06's harmonic mean mass. That analysis is by our own code. There is no spin–orbit coupling, dispersion term, vibrational entropy or narrowing of the gap by vibrations.", "lab_check": {"result": "This kind missed most of the marks that were set before it was compared with measurements. Only its levels passed. The figures are HSE06's, mostly for Si, Ge and GaN, and no gate oxide or silicon nitride was checked.", "levels": "Passed in HSE06 and DD-r²SCAN, and missed in the other two. 55 of 57 were found, and missed by 0.13 eV on average (10% of the gap), and by up to 0.67. DD-r²SCAN's missed by 0.13, HISS's by 0.18 and r²SCAN's by 0.28. Differences within a host missed by 0.14 eV, which is 90% of their mean size, though those over 0.2 eV had the right sign in 93% of pairs. The only three in oxides (Ga₂O₃ and ZnO) were all about 0.4 eV too shallow (34 to 71% of their depth). HSE06's gaps of GaN and AlN are 8% too narrow, and the other hybrids' 5 to 16% too wide. Oxides' gaps may be further off.", "relaxation_energies": "Missed. 20 were too large by 0.17 eV on average (53% of the measured mean), as an offset and not a factor, and the other hybrids' were larger still. In GaN about 0.07 eV of that comes from how the measured ones are defined. Changes within a host were good to 28%, and those over 0.1 eV had the right sign in 96% of pairs. Ten phonon energies were 37% too low, largely as they leave out the ions beyond the cell.", "light": "Missed. All 16 energies were too low, by 0.45 eV on average (17%; DD-r²SCAN's missed by 12% and HISS's by 11%) and by up to 1.3 in ZnO, though changes over 0.2 eV within a host all had the right sign. Ten widths in GaN were within 11% on average, but their order was unreliable.", "cross_sections": "Missed badly. 30 of 44 got a value. The 16 that release under three times their relaxation energy were off by a median factor of 10, and by up to 10⁵. The other 14 were off by a median factor of about 6,000, and by up to 10¹⁰ or more, nearly all too low, as were all 7 at attractive centres.", "barriers": "Missed. The cross-sections' own had a value for only 11, which missed by 0.02 eV on average, or as much as their size. Of the 16 classical barriers on the curves, 8 were under 0.1 eV, and the rest were 0.12 to 2.3 eV. So a high barrier or a small cross-section here doesn't show that the real capture is slow."}, "known_error": "A random sample, of 69 levels of 25 defects, was repeated in HSE06 in a cell about twice as large, at one k-point. In gaps over 2 eV the levels moved by 0.3% of the gap on average, the relaxation energies by 1.5% of their mean and the barriers by 5% of theirs. In narrower gaps those were 1.3%, 7% and 27%, the last mostly in a few cases. Cross-sections typically moved under twofold, but at worst by over 10⁵ (in Ge). By the later, fuller set of those repeats, about one in nine distances between the minima, and one in seven Huang–Rhys factors, moved by 10% or more. Searching 26 crossings in all coordinates changed their barriers by about 20% of their mean, and lowered 5 by over 0.1 eV. In a small cell, VASP's HSE06 repeated 172 sums of the two relaxation energies to 0.3% of their mean in the wider gaps, and to 0.5% in the narrower. In one more it ended in another electronic state, and was 55% higher. A barrier that rests on an extended curve is rough. Searching 61 defects again, with three times the random moves, found a lower state at 7 of their 183 stable charges (4%).", "definitions": "Q is the mass-weighted distance along the straight line from the higher charge's minimum (x = 0) to the lower's (x = 1). A charge's relaxation energy is its energy at the other's structure above its own minimum. Its phonon energy is from the cell's curvature along Q about that minimum, and its Huang–Rhys factor counts the phonons in its relaxation. A barrier on the curves is the least classical energy at which the two states meet, with the carrier at its band's edge. Tunnelling or a crossing off the line can make a real activation energy far lower, and a repulsive centre's field adds to it. Marcus's is (released − λ)²/4λ, for the mean relaxation energy λ, where the two are within twofold. A capture is inverted if it releases more than the final charge's relaxation energy. Light's energies are vertical ones, between the level and that band's edge. They're given where they lie in the gap and both charges keep the carrier on the defect, and don't show that it glows. A width is at half height, for a Gaussian. It takes one vibration along the line for all those in the cell, and so is narrower than they would give wherever soft and stiff ones both take part. A cross-section is for direct capture by many phonons alone, into one final structure, and is the coefficient over √(3kT/m), with the density-of-states mass. It leaves out capture through excited or hydrogen-like states, other vibrations, Auger capture and light, so a real one can be far larger. The carrier is taken to be in its band, though many oxides trap holes by themselves. A host's atom between the sites, with an empty site beside it, has sometimes just swung aside by about 1 Å, with its bonds whole. A small v is a vacancy.", "band_gap_eV": {"HSE06": 8.11, "DD-r²SCAN": 10.15, "HISS": 9.45, "r²SCAN": 7.15}, "level_above_valence_band_eV": {"HSE06": 3.77, "DD-r²SCAN": 4.84, "HISS": 4.46, "r²SCAN": 2.9}, "distance_between_the_minima_u½Å": {"HSE06": 1.45, "DD-r²SCAN": 1.46, "HISS": 1.47, "r²SCAN": 1.42}, "longest_move_of_an_atom_Å": {"HSE06": 0.13, "DD-r²SCAN": 0.13, "HISS": 0.13, "r²SCAN": 0.13}, "part_of_each_relaxation_energy_from_ions_beyond_the_cell_eV": 0.39, "states": [{"charge": 2, "net_spin_μB": 0, "structure_in_HSE06": "A 4-fold site of O is empty. A 4-fold site of O is empty. The two empty sites are 2.62 Å apart.", "relaxation_energy_eV": {"HSE06": 1.13, "DD-r²SCAN": 1.19, "HISS": 1.2, "r²SCAN": 1.11}, "phonon_energy_meV": {"HSE06": 55, "DD-r²SCAN": 56, "HISS": 56, "r²SCAN": 55}, "Huang_Rhys_factor": {"HSE06": 17.0, "DD-r²SCAN": 18.0, "HISS": 18.0, "r²SCAN": 17.0}}, {"charge": 1, "net_spin_μB": 1, "structure_in_HSE06": "A 4-fold site of O is empty. A 4-fold site of O is empty. The two empty sites are 2.62 Å apart.", "relaxation_energy_eV": {"HSE06": 1.13, "DD-r²SCAN": 1.17, "HISS": 1.18, "r²SCAN": 1.11}, "phonon_energy_meV": {"HSE06": 54, "DD-r²SCAN": 56, "HISS": 55, "r²SCAN": 55}, "Huang_Rhys_factor": {"HSE06": 17.0, "DD-r²SCAN": 18.0, "HISS": 18.0, "r²SCAN": 17.0}}], "electron_capture": {"reaction": "v_O–v_O(+2) + e⁻ → v_O–v_O(+1)", "centre": "attractive", "energy_released_eV": {"HSE06": 4.35, "DD-r²SCAN": 5.31, "HISS": 4.98, "r²SCAN": 4.26}, "barrier_on_the_curves_eV": {"DD-r²SCAN": "over 2.5", "HISS": "over 2.5"}, "Marcus's_barrier_eV": {"HSE06": 2.29, "DD-r²SCAN": "over 2.5", "HISS": "over 2.5", "r²SCAN": 2.23}, "emitted_light_eV": {"HSE06": 3.22, "DD-r²SCAN": 4.14, "HISS": 3.8, "r²SCAN": 3.14}, "its_width_at_0_K_eV": {"HSE06": 0.67, "DD-r²SCAN": 0.69, "HISS": 0.69, "r²SCAN": 0.67}, "absorbed_light_that_frees_the_carrier_eV": {"HSE06": 5.48, "DD-r²SCAN": 6.5, "HISS": 6.18, "r²SCAN": 5.36}, "doubts_on_the_cross_section": "In HSE06 the capture releases over three times its relaxation energy, where one vibration gives far too little, and other routes usually take over. The coupling along the line is very weak, as it is where symmetry forbids it, so other vibrations, or a band just past the edge, may carry the capture. An attractive centre often captures much faster through its hydrogen-like states.", "direct_multiphonon_cross_section_at_300_K_cm²": {"HSE06": "under 1e-24", "DD-r²SCAN": "under 1e-24", "HISS": "under 1e-24", "r²SCAN": "under 1e-24"}, "in_HSE06": {"coupling_eV_per_u½Å": 0.0004, "coupling_taken_at": "v_O–v_O(+1)", "Sommerfeld_factor_at_300_K": 20.0}}, "hole_capture": {"reaction": "v_O–v_O(+1) + h⁺ → v_O–v_O(+2)", "centre": "repulsive", "energy_released_eV": {"HSE06": 3.77, "DD-r²SCAN": 4.84, "HISS": 4.46, "r²SCAN": 2.9}, "barrier_on_the_curves_eV": {"DD-r²SCAN": "over 2.5"}, "Marcus's_barrier_eV": {"HSE06": 1.53, "DD-r²SCAN": "over 2.5", "HISS": 2.25, "r²SCAN": 0.72}, "emitted_light_eV": {"HSE06": 2.63, "DD-r²SCAN": 3.65, "HISS": 3.27, "r²SCAN": 1.79}, "its_width_at_0_K_eV": {"HSE06": 0.68, "DD-r²SCAN": 0.69, "HISS": 0.7, "r²SCAN": 0.67}, "absorbed_light_that_frees_the_carrier_eV": {"HSE06": 4.89, "DD-r²SCAN": 6.01, "HISS": 5.65, "r²SCAN": 4.01}, "doubts_on_the_cross_section": "In HSE06 the capture releases over three times its relaxation energy, where one vibration gives far too little, and other routes usually take over.", "direct_multiphonon_cross_section_at_300_K_cm²": {"HSE06": "under 1e-24", "DD-r²SCAN": "under 1e-24", "HISS": "under 1e-24", "r²SCAN": 4.7e-24}, "in_HSE06": {"coupling_eV_per_u½Å": 0.0099, "coupling_taken_at": "v_O–v_O(+2)", "Sommerfeld_factor_at_300_K": 0.0013}}, "agreement_between_methods": {"the_level_lies": {"in the gap's lower half": "HSE06, DD-r²SCAN, HISS and r²SCAN"}, "the_lower_barrier_on_the_curves_is": {"the hole's": "HSE06, HISS and r²SCAN", "neither, within 0.05 eV or both too high": "DD-r²SCAN"}, "the_electron's_capture_is": {"inverted": "HSE06, DD-r²SCAN, HISS and r²SCAN"}, "the_hole's_capture_is": {"inverted": "HSE06, DD-r²SCAN, HISS and r²SCAN"}, "range_of_λ_among_the_hybrids_as_percent_of_its_mean": 5}, "atoms_in_HSE06": {"orbital_that_takes_the_carrier": "By Löwdin's projections at x = 0.5 and one k-point, which can make like atoms differ, it has 15% on Al2 (mostly p), 15% on Al1 (mostly p), 13% on Al3 (mostly p), 13% on Al4 (mostly p), 6% on Al6 (mostly p) and 6% on Al5 (mostly p), and 1% on the half of the atoms that is furthest from the defect.", "bonds_and_near_distances_that_change_most_Å_from_+2_to_+1": ["Al1–Al4 3.453 → 3.272", "Al2–Al3 3.453 → 3.274", "Al1–Al5 3.709 → 3.566", "Al4–O3 1.816 → 1.896", "Al3–O4 1.816 → 1.895", "Al1–O1 1.896 → 1.966", "Al2–O2 1.896 → 1.965", "Al5–O5 1.766 → 1.800", "Al6–O6 1.765 → 1.800"], "shortest_distances_between_a_vacancy's_neighbours_Å": ["Al–Al 2.74 → 2.72 (2.65 in the perfect crystal)", "Al–Al 2.74 → 2.72 (2.65 in the perfect crystal)", "Al–Al 2.86 → 2.74 (2.79 in the perfect crystal)", "Al–Al 3.05 → 2.92 (2.79 in the perfect crystal)", "Al–Al 3.05 → 2.92 (2.79 in the perfect crystal)", "Al–Al 3.45 → 3.27 (3.22 in the perfect crystal)"], "columns": "atom | place at x = 0, in Å from the defect's middle | move to x = 1, in Å | moments at x = 0 and 1, in μB | Bader charges likewise", "nearest_atoms": ["Al1 | 0.00 -1.42 0.21 | -0.02 0.07 0.04 | 0.00 0.10 | 1.87 1.68", "Al2 | 0.00 1.42 -0.21 | 0.02 -0.07 -0.04 | 0.00 0.10 | 1.87 1.68", "Al3 | 2.56 0.01 -2.04 | -0.11 -0.01 0.06 | 0.00 0.14 | 2.54 2.40", "Al4 | -2.56 -0.01 2.04 | 0.11 0.01 -0.06 | 0.00 0.14 | 2.54 2.40", "Al5 | 0.06 1.47 2.53 | -0.02 -0.04 -0.06 | 0.00 0.08 | 2.57 2.54", "Al6 | -0.06 -1.47 -2.53 | 0.02 0.04 0.06 | 0.00 0.08 | 2.57 2.54", "O1 | 0.74 -2.55 -1.12 | -0.01 -0.02 0.02 | 0.00 0.02 | -1.75 -1.76", "O2 | -0.74 2.55 1.12 | 0.01 0.02 -0.02 | 0.00 0.02 | -1.75 -1.76", "O3 | -3.88 0.02 3.29 | 0.04 -0.01 -0.03 | 0.00 0.00 | -1.73 -1.73", "O4 | 3.88 -0.02 -3.29 | -0.04 0.01 0.03 | 0.00 0.00 | -1.73 -1.73", "O5 | 0.75 2.91 3.29 | -0.01 -0.02 -0.02 | 0.00 0.00 | -1.73 -1.73", "O6 | -0.75 -2.91 -3.29 | 0.01 0.02 0.02 | 0.00 0.00 | -1.73 -1.73"]}, "curves_in_HSE06": {"columns": "x | Q in u½Å | the cell's energy in eV above its own minimum, of v_O–v_O(+2) | of v_O–v_O(+1). Brackets mark a point that the curve leaves out, as one charge's electrons are changing their state there or before it, and a dash one that wasn't obtained.", "points": ["-1.85 | -2.68 | 2.603 | 5.902", "-1.36 | -1.97 | 1.402 | 4.064", "-0.90 | -1.30 | 0.603 | 2.623", "-0.43 | -0.63 | 0.141 | 1.506", "0.00 | 0.00 | 0.000 | 0.734", "0.25 | 0.36 | 0.046 | 0.413", "0.50 | 0.72 | 0.185 | 0.184", "0.75 | 1.08 | 0.416 | 0.046", "1.00 | 1.45 | 0.738 | 0.000", "1.44 | 2.08 | 1.518 | 0.141", "1.90 | 2.74 | 2.641 | 0.602", "2.37 | 3.42 | 4.090 | 1.402", "2.86 | 4.13 | 5.922 | 2.601"]}, "host_crystal": {"primitive_cell_Å": ["-4.7596 0.0000 0.0000", "2.3798 -4.1219 0.0000", "-2.3798 1.3740 4.3321"], "supercell_matrix": [[-2, -3, -1], [0, 2, -1], [3, 0, -1]], "nearest_image_Å": 12.7, "means_over_directions_in_r²SCAN": {"optical_permittivity": 3.1, "static_permittivity": 10.1, "mean_longitudinal_optical_phonon_meV": 108}, "masses_of_one_band_and_valley_in_HSE06": {"electron": {"density_of_states": 0.38, "harmonic_mean": 0.38}, "hole": {"density_of_states": 2.1, "harmonic_mean": 0.9}}}, "run_times": ["HSE06 relaxation and search for lower electronic states in our DFT code, 3 runs (188 atoms): 18 to 25 s each on one H100.", "HSE06 in our DFT code: both charges' relaxations, the points of both curves, and the searches for lower electronic states (188 atoms): 198 s on one H100.", "HSE06 relaxation of the perfect supercell, and band edges in the primitive cell, in our DFT code (190 atoms): 22 s on one H200.", "HSE06 electron–phonon couplings with the band edges in our DFT code (188 atoms): 112 s on one H100.", "DD-r²SCAN in our DFT code: both charges' relaxations, the points of both curves, and the searches for lower electronic states (188 atoms): 233 s on one H100.", "DD-r²SCAN relaxation of the perfect supercell, and band edges in the primitive cell, in our DFT code (190 atoms): 14 s on one H200.", "HISS in our DFT code: both charges' relaxations, the points of both curves, and the searches for lower electronic states (188 atoms): 225 s on one H100.", "HISS relaxation of the perfect supercell, and band edges in the primitive cell, in our DFT code (190 atoms): 28 s on one H200.", "r²SCAN in our DFT code: both charges' relaxations, the points of both curves, and the searches for lower electronic states (188 atoms): 907 s on 32 vCPUs (AMD EPYC 9755).", "r²SCAN relaxation of the perfect supercell, and band edges in the primitive cell, in our DFT code (190 atoms): 12 s on 32 vCPUs (AMD EPYC)."]}